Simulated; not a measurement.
{"formula": "Ni5Pt6Sb", "space_group": "Immm", "property": "relaxed structure and formation energy", "method": {"name": "r²SCAN", "program": "our DFT code", "known_error": "On magnetic metals in our tests, it missed measured formation enthalpies by 0.08 eV per atom and volumes by 2% on average. Its competing phases and elements may have used any of our builds. Put on one zero, their energies agreed within 0.13 meV per atom in nine of ten, but about one magnetic run in fifty ended in another state."}, "notes": ["A learned potential took the relaxation's first steps, and DFT finished it. No distortion of lower symmetry was looked for, except any that an order of spins or orbitals brings, so the crystal may be unstable against one.", "The values with spin–orbit coupling rest on a further run, with no atom moved and the spins started along c. All the others leave it out. In our tests on six compounds, our DFT code and VASP differed by 0.01 eV per atom on average in the coupling's effect on the formation energy.", "The hull is built from a list of measured and predicted phases of these elements, in the same method. Most of those were relaxed by a learned potential and then loosely by DFT, which in a few left the potential's cell as it was.", "In our tests the cohesive energies of 22 transition metals missed by 0.4 eV per atom on average, and a compound carries its elements' errors in proportion.", "The states at the Fermi level are averaged over about 0.1 eV.", "A label such as Ni1 counts that element's sites, in the structure's order.", "The formation energy is relative to ferromagnetic fcc Ni, fcc Pt and rhombohedral Sb.", "Our list of phases has no other structure of this formula, so none was compared.", "r²SCAN can give a metal moments that are too large, or that the real one lacks, and can choose the wrong order."], "values": {"formation_energy_eV_per_atom": -0.142, "energy_above_hull_meV_per_atom": 41, "cohesive_energy_eV_per_atom": 5.13, "band_gap_eV": 0.0, "states_at_fermi_level_per_eV_per_atom": 0.8, "unenhanced_sommerfeld_coefficient_mJ_per_K2_per_mol_of_atoms": 1.87, "density_g_per_cm3": 15.79, "volume_Å3_per_atom": 13.9, "magnetic_order": "ferromagnetic", "kind_of_order_is_decided_in_this_method": true, "net_moment_μB_per_formula_unit": 5.61, "formation_energy_with_spin_orbit_eV_per_atom": -0.124, "band_gap_with_spin_orbit_eV": 0.0, "states_at_fermi_level_with_spin_orbit_per_eV_per_atom": 0.85, "dimensions_of_bonding": 3, "is_polar": false, "nearest_neighbours_Å": {"Ni–Pt": 2.58, "Pt–Sb": 2.71}, "neighbours": {"Ni1": "8 Pt (4 at 2.58 and 4 at 2.67 Å) and 4 Ni at 2.79 Å [cuboctahedron]", "Ni2": "8 Pt (2 at 2.59, 4 at 2.69 and 2 at 2.79 Å), 2 Ni at 2.71 Å and 2 Sb at 2.79 Å [cuboctahedron]", "Ni3": "8 Pt (2 at 2.60, 2 at 2.64 and 4 at 2.65 Å) and 4 Ni (2 at 2.71 and 2 at 2.79 Å) [cuboctahedron]", "Pt1": "6 Ni (2 at 2.58, 2 at 2.60 and 2 at 2.79 Å), 2 Sb at 2.77 Å and 4 Pt at 2.79 Å [cuboctahedron]", "Pt2": "7 Ni at 2.59 to 2.69 Å, 1 Sb at 2.71 Å and 4 Pt (2 at 2.72 and 2 at 2.79 Å) [cuboctahedron]", "Sb": "8 Pt (4 at 2.71 and 4 at 2.77 Å) and 4 Ni at 2.79 Å [cuboctahedron]"}, "shortest_distances_of_other_pairs_Å": {"Sb–Sb": 3.92}, "lowest_mixture_of_other_formulas": [{"formula": "NiPt", "space_group": "P4/mmm", "share_of_atoms": 0.833, "formation_energy_eV_per_atom": -0.132, "structure_is_from": "the Materials Project"}, {"formula": "Pt3Sb2", "space_group": "R32", "share_of_atoms": 0.104, "formation_energy_eV_per_atom": -0.387, "structure_is_from": "our own calculations"}, {"formula": "PtSb2", "space_group": "Pa-3", "share_of_atoms": 0.062, "formation_energy_eV_per_atom": -0.53, "structure_is_from": "the Materials Project"}], "energy_above_that_mixture_meV_per_atom": 41}, "structure": {"cell": {"a": 3.921, "b": 7.268, "c": 11.708}, "sites": [["Ni", "2a", 0, 0, 0], ["Ni", "4i", 0, 0, 0.3298], ["Ni", "4j", 0.5, 0, 0.1695], ["Pt", "4h", 0, 0.2689, 0.5], ["Pt", "8l", 0, 0.2457, 0.1697], ["Sb", "2d", 0.5, 0, 0.5]], "relaxed_in": "r²SCAN", "before_relaxation": {"source": "a calculated one from the Alexandria database", "space_group": "Immm", "cell": {"a": 3.943, "b": 7.368, "c": 11.731}, "sites": [["Ni", "2a", 0, 0, 0], ["Ni", "4i", 0, 0, 0.3304], ["Ni", "4j", 0.5, 0, 0.1695], ["Pt", "4h", 0, 0.2659, 0.5], ["Pt", "8l", 0, 0.2442, 0.1695], ["Sb", "2d", 0.5, 0, 0.5]]}}, "run_times": {"relaxation_and_ground_state": ["The learned potential PET-OMat, first guess at the structure, which DFT may not use (12 atoms): 7 s on 4 vCPUs (AMD EPYC).", "Our DFT code, r²SCAN single point, 2 runs (12 atoms): 10 s (300 k-points, light settings) and 22 s (48 k-points, spin-polarised) on 4 vCPUs.", "Our DFT code, r²SCAN single point, 28 runs (spin-polarised): from 8 s (12 atoms, 300 k-points, light settings) to 1.7 min (48 atoms, 72 k-points, light settings) on 16 vCPUs, summing to 18 min.", "Our DFT code, r²SCAN relaxation, 5 runs (spin-polarised, 5 steps): from 19 s (12 atoms, 288 k-points) to 62 s (12 atoms, 640 k-points) on 16 vCPUs, summing to 3.5 min.", "Our DFT code, r²SCAN single point with band energies (12 atoms, 640 k-points, bands at 233 k-points, spin-polarised): 47 s on 16 vCPUs (AMD EPYC).", "Our DFT code, r²SCAN single point with density of states (12 atoms, 128 k-points, 1,024-point k-mesh for the density of states, spin-polarised): 24 s on 16 vCPUs (AMD EPYC).", "Our DFT code, r²SCAN+SOC single point with density of states (12 atoms, 128 k-points, 1,024-point k-mesh for the density of states): 83 s on 16 vCPUs (Intel Xeon).", "Together these used 6.6 vCPU-hours."]}}